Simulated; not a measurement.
{"formula": "Sr2MgAl3", "space_group": "R-3m", "property": "plasma frequency and Fermi velocity", "method": {"name": "r²SCAN", "program": "The DFT code and BoltzTraP2 26.3.1", "known_error": "In our tests on 28 metals, its plasma frequencies missed the measured ones by 13% in the median and were mostly too high, most of all in the magnets Fe and FeSn, at 1.7 and 2.6 times the measured."}, "notes": ["BoltzTraP2 interpolated the bands from 417 irreducible k-points. The sums over the Fermi surface are at 300 K, without spin–orbit coupling. The plasma frequency is Drude's, unscreened. All electrons are taken to have one mean free path λ, which isn't calculated. Correlations that make electrons heavier are left out."], "structure": {"cell": {"a": 5.99, "c": 14.544}, "sites": [["Sr", "6c", 0, 0, 0.3783], ["Mg", "3a", 0, 0, 0], ["Al", "9d", 0.5, 0, 0.5]], "relaxed_in": "r²SCAN", "starting_structure": "a calculated one from the Alexandria database"}, "values": {"plasma_frequency_eV": 5.26, "rms_fermi_velocity_1e5_m_per_s": 7.24, "resistivity_times_mean_free_path_1e-16_ohm_m2": 13.3, "lowest_plasma_frequency_eV": 4.37, "highest_plasma_frequency_eV": 5.65, "resistivity_times_mean_free_path_along_best_axis_1e-16_ohm_m2": 12.0, "resistivity_times_mean_free_path_along_worst_axis_1e-16_ohm_m2": 17.1}, "ground_state": {"method": "r²SCAN", "program": "dft", "energy_above_hull_meV_per_atom": 29, "magnetic_order": "none"}, "notes_on_the_results": {"notes": ["The plasma frequency is 5.65 eV in the ab plane and 4.37 along c, with a root mean square of 5.26. On their own k-mesh, these sums have 0.51 states per eV and atom at the Fermi level.", "The resistivity times λ is 12.0 × 10⁻¹⁶ Ω m² in the ab plane and 17.1 along c, with a harmonic mean of 13.3."]}, "run_times": {"this_property": ["r²SCAN single point with band energies, 2 runs (6 atoms, 7×7×7 k-mesh): 11 s (bands at 65 k-points) and 15 s (bands at 146 k-points) on 4 vCPUs (AMD EPYC).", "r²SCAN single point with band energies, 3 runs (6 atoms, 7×7×7 k-mesh): from 7 s to 9 s (both of those: bands at 320 k-points) on 16 vCPUs (AMD EPYC), summing to 24 s.", "BoltzTraP2, band interpolation and Boltzmann transport, 3 runs (6 atoms, 5 bands): from 8 s (65 irreducible k-points) to 11 s (146 irreducible k-points) on 4 vCPUs (Intel Xeon), summing to 29 s.", "Together these used 10 vCPU-minutes."]}}